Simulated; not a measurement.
{"formula": "CaLa7Mn8O24", "space_group": "Pm", "property": "relaxed structure and formation energy", "method": {"name": "r²SCAN+U (U = 1.7 eV on Mn)", "program": "dft", "known_error": "On oxides and halides with a U in our tests, it missed measured formation enthalpies by 0.03 eV per atom and volumes by 1% on average. Its competing phases and elements may have used any of our builds. Put on one zero, their energies agreed within 0.13 meV per atom in nine of ten, but about one magnetic run in fifty ended in another state."}, "notes": ["A learned potential took the relaxation's first steps, and DFT finished it. No distortion of lower symmetry was looked for, except any that an order of spins or orbitals brings, so the crystal may be unstable against one.", "The hull is built from a list of measured and predicted phases of these elements, in the same method. Most of those were relaxed by a learned potential and then loosely by DFT, which in a few left the potential's cell as it was.", "The energies of the metals with a U, and of O₂, F₂ and Cl₂, each have a shift that is fitted to measured formation enthalpies.", "The states at the Fermi level are averaged over about 0.1 eV.", "A label such as La1 counts that element's sites, in the structure's order.", "The formation energy is relative to fcc Ca, double hcp La, Mn's fitted energy and O₂'s fitted energy.", "Our list of phases has no other structure of this formula, so none was compared.", "r²SCAN+U can choose the wrong magnetic order, or give one to a crystal that really has none."], "caution": "Some of these results are doubtful; see the notes after them.", "values": {"formation_energy_eV_per_atom": -2.963, "energy_above_hull_meV_per_atom": 0, "band_gap_eV": 0.0, "states_at_fermi_level_per_eV_per_atom": 0.1, "unenhanced_sommerfeld_coefficient_mJ_per_K2_per_mol_of_atoms": 0.23, "density_g_per_cm3": 6.4, "volume_Å3_per_atom": 11.9, "magnetic_order": "ferromagnetic", "kind_of_order_is_decided_in_this_method": false, "net_moment_μB_per_formula_unit": 31.0, "dimensions_of_bonding": 3, "is_polar": true, "nearest_neighbours_Å": {"Mn–O": 1.96, "Ca–O": 2.41, "La–O": 2.41}, "neighbours": {"Ca": "10 O at 2.41 to 3.12 Å [2 more O at 3.27 Å]", "La1, La2, La3, La4, La5, La6 and La7": "9 O at 2.41 to 3.02 Å [more O from 3.08 Å]", "Mn1, Mn2, Mn3 and Mn4": "6 O at 1.96 to 2.02 Å [MnO₆ octahedron]", "O1 and O2": "2 Mn at 1.97 Å (157 to 159° apart), 1 Ca at 2.41 to 2.55 Å and 2 La (1 at 2.44 to 2.60 and 1 at 2.96 to 3.02 Å)", "O3, O6, O7 and O8": "2 Mn at 1.98 to 2.01 Å (156 to 160° apart) and 3 La (2 at 2.41 to 2.62 and 1 at 2.95 to 2.98 Å)", "O4 and O9": "2 Mn at 1.96 to 1.99 Å (156 to 158° apart), 2 La at 2.41 to 2.60 Å and 1 Ca at 2.81 to 3.12 Å", "O5": "2 Mn at 2.00 Å (159° apart) and 4 La (2 at 2.44 to 2.59 and 2 at 3.00 to 3.08 Å)", "O10, O11, O12, O13 and O15": "2 Mn at 1.97 to 2.02 Å (156 to 161° apart) and 3 La at 2.46 to 2.81 Å", "O14 and O16": "2 Mn at 1.97 to 1.98 Å (158 to 160° apart), 1 Ca at 2.45 to 2.64 Å and 2 La at 2.48 to 2.80 Å"}, "shortest_distances_of_other_pairs_Å": {"Ca–Mn": 3.2, "La–Mn": 3.25, "Ca–La": 3.81, "La–La": 3.85, "Mn–Mn": 3.86}, "lowest_mixture_of_other_formulas": [{"formula": "LaMnO3", "space_group": "Pnma", "share_of_atoms": 0.5, "formation_energy_eV_per_atom": -3.01, "structure_is_from": "the Materials Project"}, {"formula": "CaLa3Mn4O12", "space_group": "Pm", "share_of_atoms": 0.5, "formation_energy_eV_per_atom": -2.913, "structure_is_from": "the Materials Project"}], "energy_above_that_mixture_meV_per_atom": -2}, "structure": {"cell": {"a": 7.8, "b": 7.803, "c": 7.823, "beta": 89.96}, "sites": [["Ca", "1a", -0.0044, 0, 0.0013], ["La", "1a", -0.003, 0, 0.5142], ["La", "1a", 0.4913, 0, 0.51], ["La", "1a", 0.5005, 0, 0.0139], ["La", "1b", 0.4667, 0.5, 0.0324], ["La", "1b", 0.4733, 0.5, 0.5376], ["La", "1b", 0.9687, 0.5, 0.5361], ["La", "1b", 0.9731, 0.5, 0.0407], ["Mn", "2c", 0.2305, 0.2476, 0.2717], ["Mn", "2c", 0.2319, 0.2482, 0.7754], ["Mn", "2c", 0.7339, 0.2484, 0.2727], ["Mn", "2c", 0.7353, 0.2484, 0.7763], ["O", "1a", 0.1883, 0, 0.2425], ["O", "1a", 0.2619, 0, 0.8114], ["O", "1a", 0.6954, 0, 0.7418], ["O", "1a", 0.7561, 0, 0.3209], ["O", "1b", 0.2078, 0.5, 0.7361], ["O", "1b", 0.2716, 0.5, 0.303], ["O", "1b", 0.7031, 0.5, 0.2333], ["O", "1b", 0.7692, 0.5, 0.8062], ["O", "2c", 0.2087, 0.2896, 0.0259], ["O", "2c", 0.2586, 0.2137, 0.5212], ["O", "2c", 0.4832, 0.2831, 0.8008], ["O", "2c", 0.4831, 0.2134, 0.247], ["O", "2c", 0.706, 0.2882, 0.5244], ["O", "2c", 0.7625, 0.2097, 0.0248], ["O", "2c", 0.9815, 0.2894, 0.3032], ["O", "2c", 0.9837, 0.2178, 0.7441]], "relaxed_in": "r²SCAN+U (U = 1.7 eV on Mn)", "before_relaxation": {"source": "a guess, made by putting other elements into another crystal's structure, and relaxing or resizing it with learned potentials", "space_group": "Pm", "cell": {"a": 7.814, "b": 7.701, "c": 7.836, "beta": 91.34}, "sites": [["Ca", "1a", 0, 0, 0], ["La", "1a", 0.0012, 0, 0.5114], ["La", "1a", 0.494, 0, 0.5062], ["La", "1a", 0.5051, 0, 0.0103], ["La", "1b", 0.4625, 0.5, 0.0355], ["La", "1b", 0.4698, 0.5, 0.5424], ["La", "1b", 0.9643, 0.5, 0.5387], ["La", "1b", 0.9703, 0.5, 0.0441], ["Mn", "2c", 0.2306, 0.2477, 0.2714], ["Mn", "2c", 0.2317, 0.2482, 0.7754], ["Mn", "2c", 0.7339, 0.2487, 0.2728], ["Mn", "2c", 0.7359, 0.2481, 0.7767], ["O", "1a", 0.1888, 0, 0.2469], ["O", "1a", 0.2615, 0, 0.8103], ["O", "1a", 0.6942, 0, 0.7433], ["O", "1a", 0.7542, 0, 0.3202], ["O", "1b", 0.2084, 0.5, 0.7371], ["O", "1b", 0.2708, 0.5, 0.2988], ["O", "1b", 0.7062, 0.5, 0.2327], ["O", "1b", 0.7704, 0.5, 0.8045], ["O", "2c", 0.2048, 0.2861, 0.0254], ["O", "2c", 0.262, 0.2166, 0.5218], ["O", "2c", 0.483, 0.2831, 0.8043], ["O", "2c", 0.4836, 0.2152, 0.244], ["O", "2c", 0.7038, 0.2871, 0.5259], ["O", "2c", 0.7657, 0.2104, 0.0232], ["O", "2c", 0.9811, 0.287, 0.3058], ["O", "2c", 0.9849, 0.218, 0.7416]]}}, "notes_on_the_results": {"notes": ["Through its 10 O, Ca shares faces with 2 La and 4 Mn, edges with 4 La and 4 Mn, and corners with 7 La. Through its 9 O, each La shares faces with 0 to 1 Ca and 2 Mn, edges with 0 to 2 Ca, 4 to 6 La and 6 Mn, and corners with 0 to 3 Ca and 4 to 6 La. Through their 6 O, Mn1 and Mn3 each share faces with 2 La, edges with 1 Ca and 5 La, and corners with 6 Mn (Mn–O–Mn 156 to 161°). Through its 6 O, Mn2 shares faces with 1 Ca and 1 La, edges with 6 La, and corners with 6 Mn (Mn–O–Mn 158 to 161°). Through its 6 O, Mn4 shares faces with 1 Ca and 2 La, edges with 5 La, and corners with 6 Mn (Mn–O–Mn 156 to 161°).", "The relaxed crystal is itself among the listed phases, one built by analogy with a form of CaLa₇Fe₈O₂₄.", "Occupations of the d shells' natural orbitals, out of 1 for each spin, with U = 1.7 eV on Mn: Mn1, majority 1.00, 0.99 × 2, 0.74, 0.70 and minority 0.20, 0.19, 0.08 × 2, 0.07; Mn2, majority 1.00, 0.99 × 2, 0.77, 0.71 and minority 0.20, 0.18, 0.08 × 2, 0.07; Mn3, majority 1.00, 0.99 × 2, 0.74, 0.72 and minority 0.20, 0.19, 0.08 × 2, 0.07; Mn4, majority 1.00, 0.99 × 2, 0.74, 0.72 and minority 0.19 × 2, 0.08, 0.07 × 2.", "The electrons with a U may settle in several states, and this is the lowest that a search found in this cell.", "The crystal comes out as a metal with its U, which suits insulators: a U favours moments, and an order of charges or orbitals that would open a gap can be missed."]}, "run_times": {"relaxation_and_ground_state": ["The learned potential PET-OMat, first guess at the structure, which DFT may not use (40 atoms): 10 s on 4 vCPUs (AMD EPYC).", "r²SCAN+U single point, 61 runs (spin-polarised): from 17 s (40 atoms, 16 k-points, light settings) to 4.6 min (40 atoms, 200 k-points) on 16 vCPUs (AMD EPYC), summing to 70 min.", "r²SCAN+U search for the lowest filling of the orbitals, 2 runs (40 atoms, 8 k-points, spin-polarised, light settings): 51 s to 1.9 min each on 4 vCPUs (AMD EPYC).", "r²SCAN+U relaxation, 8 runs (spin-polarised): from 3.0 min (40 atoms, 90 k-points, 7 steps) to 15 min (80 atoms, 48 k-points, 11 steps) on 16 vCPUs (AMD EPYC), summing to 58 min.", "r²SCAN+U single point, with its SCF unconverged (80 atoms, 36 k-points, spin-polarised, light settings): 10 min on 16 vCPUs (AMD EPYC).", "r²SCAN+U single point (80 atoms, 36 k-points, spin-polarised, light settings): 22 min on 32 vCPUs (AMD EPYC).", "r²SCAN+U single point with band energies, 2 runs (40 atoms, 200 k-points, spin-polarised): 75 s (bands at 5 k-points) and 4.0 min (bands at 134 k-points) on 16 vCPUs (AMD EPYC).", "Together these used 50 vCPU-hours."]}}